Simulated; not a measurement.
{"material": "amorphous Si₆₀H₂₃B₁₇ at 2.152 g/cm³", "family": "covalent amorphous films", "design": {"base": "Si", "second": "B", "second_percent": 17, "third": "H", "third_percent": 23, "fourth": null, "fourth_percent": 0, "packing": 97}, "nominal_atomic_percent": {"B": 17.0, "H": 23.0, "Si": 60.0}, "method": "One cell of this glass, which learned potentials quenched from the melt and DFT then relaxed. One cell's values scatter about the glass's. Springs hindered gas molecules from forming while it was hot, and where there is Si they also hinder any O from bonding to C or H. The density is an input. So fast a quench leaves far more dangling bonds than a real film has, and the composition may really crystallise or unmix. VASP then calculated the cells in r²SCAN+rVV10 at one k-point, without spin. A cell counts as relaxed if no force is over 0.15 eV/Å. A learned potential proposes how the ions follow a strain or a field, and directions in which it slides are pinned. That can leave one cell's modulus a fifth too high. The moduli are Voigt's averages, an upper bound. Neighbours are counted within 0.4 Å of the sum of their covalent radii but not across four-membered rings, and their means are over the atoms other than hydrogen. The mean bond length averages each kind of bond's median, and leaves out bonds to hydrogen. The formation energy is from the elements' crystals and molecules, whose runs had their own cutoff and k-meshes, with no correction. The electrons' responses are plain r²SCAN's. The spectrum is of independent electrons on a finer mesh, with the empty bands raised by HSE06's shift. The index is at 633 nm, from ε∞ in a finite field, with that spectrum's dispersion. A defect's absorption can pull a cell's index below √ε∞.", "check_against_measurements": {"summary": "Against measurements on deposited films, at their measured densities, this method's mean error, and its root-mean-square error in a change, were: Young's modulus 15% high and 31% (9 cases, and 4 with no value); index 31% high and 76% (10 cases, and 7 with no value); dielectric constant κ 4% low and 23% (13 cases, and 1 with no value). Over amorphous materials of all sorts, they were 1% high and 2% for 50 bond lengths, and 1% high and 13% for 53 coordination numbers. The index did no better than predicting no change. No formation energy or thermal conductivity was compared.", "properties": {"Young's modulus": {"bar": "missed, with an error in a change of 31%, against a bar of 22% and 143% for predicting no change", "least_change_taken_as_resolved": "37%"}, "dielectric constant κ": {"bar": "missed, with an error in a change of 23%, against a bar of 15% and 40% for predicting no change", "least_change_taken_as_resolved": "27%"}, "mean bond length": {"bar": "missed, with an error in a change of 2.7% among films, against a bar of 2% and 22% for predicting no change", "least_change_taken_as_resolved": "4%"}, "mean coordination number": {"bar": "missed, with an error in a change of 13% (15% among films), against a bar of 10% and 69% for predicting no change", "least_change_taken_as_resolved": "17%"}}, "failed": {"refractive index": "an error in a change of 76%, against a bar of 3.5% and 18% for predicting no change"}}, "atoms_in_the_cell": {"B": 21, "H": 27, "Si": 72}, "density_g_per_cm3": 2.152, "youngs_modulus_gpa": 98.441, "mean_coordination": 4.366, "mean_bond_length_angstrom": 2.209, "formation_energy_ev_per_atom": 0.233, "pressure_gpa": 0.77, "bulk_modulus_gpa": 67.745, "shear_modulus_gpa": 39.132, "hse06_gap_between_levels_at_gamma_ev": 0.174, "failures": ["It gave no response to a field. Its gap in r²SCAN is under 0.25 eV, which is too narrow for a finite field."], "structure_from_the_learned_potential": {"cubic_cell_side_angstrom": 12.066, "positions_angstrom": {"B": [[7.531, 0.635, 4.35], [11.568, 9.328, 10.436], [3.182, 5.103, 4.118], [10.208, 8.241, 10.842], [6.268, 3.323, 2.824], [4.525, 5.747, 3.291], [5.429, 2.724, 4.263], [3.227, 6.838, 3.926], [11.208, 10.266, 9.003], [9.648, 9.874, 8.474], [11.027, 9.097, 7.709], [5.759, 0.975, 4.428], [0.181, 8.871, 8.9], [11.673, 7.595, 10.009], [11.378, 7.475, 8.266], [0.0, 2.15, 3.103], [9.991, 9.99, 10.228], [10.12, 6.988, 9.538], [8.585, 1.996, 4.18], [6.913, 2.082, 3.738], [1.313, 0.335, 10.127]], "H": [[8.917, 9.563, 9.483], [11.623, 11.247, 6.314], [2.399, 7.622, 8.833], [9.58, 10.865, 10.915], [9.142, 10.756, 7.856], [4.557, 5.963, 2.113], [1.943, 9.885, 4.011], [9.852, 5.863, 9.807], [6.599, 2.06, 2.404], [2.527, 8.579, 10.312], [11.623, 11.336, 8.718], [0.374, 6.88, 10.577], [1.456, 7.466, 0.861], [5.13, 0.378, 3.585], [0.177, 9.779, 11.295], [1.407, 11.256, 9.789], [5.525, 0.591, 5.538], [3.172, 7.374, 4.99], [3.172, 7.545, 2.964], [11.289, 9.339, 6.589], [3.217, 4.802, 5.278], [0.736, 3.015, 3.599], [4.524, 8.496, 1.453], [2.14, 10.336, 6.922], [0.436, 8.728, 2.953], [5.58, 5.671, 3.828], [1.306, 9.074, 8.636]], "Si": [[3.172, 2.984, 1.055], [7.853, 0.129, 7.972], [1.396, 5.989, 1.181], [9.641, 4.46, 2.285], [2.603, 6.453, 7.961], [6.097, 5.528, 6.475], [10.825, 11.445, 5.088], [3.906, 3.07, 9.482], [11.513, 11.347, 1.497], [4.13, 0.863, 0.487], [6.403, 0.836, 12.02], [5.612, 9.673, 3.408], [0.536, 3.655, 9.798], [9.389, 7.889, 7.887], [6.727, 11.459, 10.151], [3.275, 2.577, 7.265], [4.638, 10.746, 9.415], [5.707, 8.674, 8.54], [7.398, 2.896, 11.604], [6.809, 9.994, 6.956], [7.706, 11.434, 1.236], [8.287, 8.477, 5.95], [3.207, 5.098, 11.96], [7.538, 6.544, 4.898], [6.974, 6.472, 0.937], [9.303, 3.718, 7.878], [9.449, 9.705, 4.295], [4.153, 0.411, 7.796], [7.097, 9.742, 11.772], [9.583, 2.091, 11.236], [3.265, 10.984, 6.181], [2.521, 4.854, 9.762], [9.736, 1.586, 8.944], [2.345, 11.329, 4.037], [3.21, 0.955, 10.285], [6.752, 6.929, 9.773], [9.501, 2.911, 5.687], [10.038, 2.22, 2.775], [0.986, 0.313, 0.057], [0.137, 1.459, 8.941], [11.76, 3.161, 5.067], [7.441, 4.293, 1.477], [11.814, 5.57, 4.931], [4.915, 9.383, 5.675], [5.252, 3.318, 6.127], [0.257, 0.221, 3.499], [7.306, 5.059, 8.434], [3.272, 9.677, 10.961], [9.656, 0.616, 1.013], [6.248, 3.287, 9.549], [7.589, 10.935, 3.496], [0.838, 2.391, 1.195], [8.963, 0.622, 5.773], [0.253, 9.144, 1.529], [4.615, 7.329, 6.945], [6.186, 1.746, 7.733], [11.59, 4.319, 7.891], [11.419, 3.5, 11.732], [9.367, 7.979, 2.753], [4.982, 8.634, 0.039], [9.661, 5.996, 4.034], [4.154, 3.635, 3.041], [5.194, 6.407, 11.519], [1.497, 5.861, 3.456], [10.604, 7.747, 0.732], [0.383, 6.273, 7.085], [8.258, 7.755, 11.387], [3.859, 11.151, 2.23], [2.166, 10.423, 0.783], [11.176, 5.471, 0.823], [0.889, 2.541, 6.975], [6.978, 7.709, 2.908]]}}, "structure_relaxed_by_dft": {"cubic_cell_side_angstrom": 12.066, "positions_angstrom": {"B": [[7.572, 0.62, 4.332], [11.57, 9.341, 10.488], [3.083, 4.976, 4.202], [10.228, 8.241, 10.901], [6.434, 3.327, 2.83], [4.424, 5.79, 3.353], [5.469, 2.752, 4.213], [3.195, 6.721, 4.032], [11.182, 10.289, 9.07], [9.627, 9.868, 8.536], [11.03, 9.139, 7.743], [5.725, 0.995, 4.298], [0.189, 8.914, 8.944], [11.693, 7.606, 10.022], [11.405, 7.524, 8.277], [0.019, 2.169, 3.084], [9.964, 9.973, 10.293], [10.124, 6.99, 9.559], [8.629, 1.995, 4.144], [6.953, 2.062, 3.719], [1.301, 0.333, 10.115]], "H": [[8.907, 9.514, 9.534], [11.637, 11.283, 6.358], [2.366, 7.619, 8.825], [9.542, 10.844, 10.987], [9.105, 10.746, 7.91], [4.403, 5.806, 2.132], [1.985, 9.889, 4.046], [9.881, 5.846, 9.815], [6.706, 2.089, 2.362], [2.487, 8.544, 10.288], [11.541, 11.385, 8.811], [0.41, 6.892, 10.583], [1.539, 7.428, 0.893], [5.19, 0.393, 3.393], [0.192, 9.784, 11.348], [1.398, 11.244, 9.795], [5.572, 0.519, 5.4], [3.131, 7.35, 5.042], [2.411, 7.263, 3.195], [11.291, 9.408, 6.627], [3.138, 4.667, 5.359], [0.742, 3.124, 3.449], [4.462, 8.485, 1.447], [2.172, 10.31, 6.954], [0.434, 8.746, 3.049], [5.498, 5.716, 3.858], [1.32, 9.134, 8.691]], "Si": [[3.212, 3.001, 1.02], [7.824, 0.087, 7.99], [1.434, 5.939, 1.101], [9.677, 4.457, 2.258], [2.599, 6.477, 7.915], [6.088, 5.543, 6.474], [10.879, 11.436, 5.096], [3.919, 3.036, 9.432], [11.548, 11.351, 1.559], [4.157, 0.876, 0.491], [6.432, 0.854, 12.046], [5.593, 9.675, 3.357], [0.529, 3.692, 9.769], [9.405, 7.908, 7.925], [6.72, 11.456, 10.184], [3.298, 2.582, 7.191], [4.594, 10.805, 9.477], [5.687, 8.718, 8.514], [7.432, 2.898, 11.567], [6.839, 10.0, 6.938], [7.707, 11.412, 1.256], [8.329, 8.458, 5.974], [3.238, 5.086, 11.886], [7.522, 6.565, 4.902], [7.02, 6.5, 0.911], [9.312, 3.745, 7.837], [9.496, 9.682, 4.314], [4.182, 0.435, 7.725], [7.059, 9.713, 11.802], [9.608, 2.072, 11.226], [3.288, 10.946, 6.185], [2.547, 4.837, 9.692], [9.751, 1.578, 8.9], [2.393, 11.342, 4.05], [3.204, 0.94, 10.317], [6.741, 6.976, 9.767], [9.529, 2.94, 5.651], [10.079, 2.226, 2.712], [0.958, 0.316, 0.034], [0.171, 1.506, 8.925], [11.798, 3.181, 5.016], [7.482, 4.324, 1.411], [11.783, 5.613, 4.909], [4.958, 9.391, 5.639], [5.29, 3.344, 6.096], [0.322, 0.254, 3.539], [7.31, 5.082, 8.433], [3.219, 9.639, 10.954], [9.692, 0.565, 0.999], [6.252, 3.293, 9.527], [7.599, 10.883, 3.536], [0.86, 2.385, 1.168], [9.03, 0.638, 5.736], [0.258, 9.151, 1.618], [4.603, 7.346, 6.916], [6.207, 1.758, 7.698], [11.588, 4.363, 7.86], [11.435, 3.503, 11.721], [9.346, 7.982, 2.733], [4.933, 8.618, 0.039], [9.631, 6.003, 4.009], [4.142, 3.714, 3.053], [5.21, 6.411, 11.507], [1.474, 5.763, 3.404], [10.637, 7.776, 0.777], [0.376, 6.325, 7.06], [8.265, 7.774, 11.344], [3.852, 11.17, 2.21], [2.143, 10.395, 0.798], [11.199, 5.495, 0.792], [0.91, 2.546, 6.928], [6.962, 7.706, 2.901]]}}, "run_times": ["melt and quenches on learned NEPs in LAMMPS, and an anneal on PET-MAD-S 1.6, 6 runs (120 atoms): 5,588 to 5,817 s each on 4 vCPUs (AMD EPYC).", "r²SCAN+rVV10 relaxation in VASP, 6 runs (120 atoms): 369 to 1,317 s each on 16 vCPUs (AMD EPYC).", "r²SCAN response to a field in VASP, with no result, 3 runs: 59 to 72 s each on 16 vCPUs (AMD EPYC).", "r²SCAN+rVV10 elastic constants in VASP, 6 runs (120 atoms): 654 to 1,282 s each on 16 vCPUs (AMD EPYC, Intel Xeon).", "HSE06 levels in VASP, 4 runs (120 atoms): 93 to 110 s each on 16 vCPUs (AMD EPYC).", "r²SCAN optical spectrum in VASP, 4 runs (120 atoms): 398 to 466 s each on 16 vCPUs (AMD EPYC).", "r²SCAN response to a field in VASP (120 atoms): 1,445 s on 16 vCPUs (AMD EPYC).", "r²SCAN+rVV10 force constants in VASP (120 atoms): 623 s on 16 vCPUs (AMD EPYC)."]}